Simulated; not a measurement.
{"formula": "YInF6", "space_group": "Fm-3m", "property": "electric field gradients and quadrupole couplings", "method": {"name": "r²SCAN", "program": "dft", "known_error": "In our tests on 74 crystals, 83 quadrupole couplings of various elements lay typically 10% from the measured ones, and within 25% four times in five, though small ones can be far off."}, "notes": ["The gradients are for atoms at rest. Vzz is the tensor's principal value of largest size.", "Spin–orbit coupling is left out, which can move the gradients at and beside In. In our tests it moved some heavy elements' by next to nothing, and Bi's in Bi₂Se₃ by over half.", "The remaining notes are on the crystal's structure and ground state.", "The gap of a halide in r²SCAN is typically 25 to 35% too narrow, by our tests."], "structure": {"cell": {"a": 8.488}, "sites": [["Y", "4a", 0, 0, 0], ["In", "4b", 0.5, 0.5, 0.5], ["F", "24e", 0.2558, 0, 0]], "relaxed_in": "r²SCAN", "starting_structure": "a calculated one from the Alexandria database"}, "values": {"sites": {"Y": {"Vzz_1e21_V_per_m2": 0.0}, "In": {"Vzz_1e21_V_per_m2": 0.0}, "F": {"Vzz_1e21_V_per_m2": 8.89, "asymmetry": 0.0, "Vzz_axis": "along ⟨100⟩ (along its bonds to In and Y)"}}}, "ground_state": {"method": "r²SCAN", "program": "dft", "energy_above_hull_meV_per_atom": 53, "magnetic_order": "none"}, "notes_on_the_results": {"notes": ["Among the atoms of F, Vzz lies along 3 different directions.", "By Löwdin's projections, F's p orbital along the axis of Vzz holds 1.80 electrons, and the two across it 1.93 each on average. These counts move charge from anions to cations, so they compare only between sites with like neighbours, and to about 0.03 electron. In our tests an imbalance of under 0.2 electron followed the gradient poorly."]}, "run_times": {"this_property": ["r²SCAN single point with electric field gradients (8 atoms, 6×6×6 k-mesh): 7 s on 4 vCPUs (Intel Xeon).", "r²SCAN single point (8 atoms, 6×6×6 k-mesh): 5 s on 4 vCPUs (AMD EPYC).", "Together these used 48 vCPU-seconds."]}}